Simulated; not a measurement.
{"formula": "BiInSe3", "space_group": "R3m", "property": "point defect", "of": {"defect": "Sn on In's site"}, "method": {"name": "HSE06 supercell at one k-point, with the atoms held where r²SCAN+rVV10 left them after a search in PBEsol, and corrected for its size", "program": "VASP 6.6.1, with our DFT code for the band gap and the permittivities, our DFT code for the step to the valence-band top, and pydefect 0.10.1 for the correction", "known_error": "Twenty donors' levels were 0.13 eV from measured ones on average, but the eight deeper than 0.1 eV were 0.3 off and the worst 1.2. Any check of this hybrid's levels against measurement, here or in the notes, used r²SCAN's step from the supercell's highest filled level to the valence-band top. None was repeated with the hybrid's own step, which is used here. That step is calculated in our DFT code, and is taken to be the same in VASP."}, "notes": ["Charges from +1 to −1 were calculated, in a supercell of 50 atoms whose images lie 10.7 Å apart. There, at one mean-value k-point, away from Γ, VASP relaxed nine defect structures with PBEsol, and then, with r²SCAN+rVV10, the best at each charge that the defect held. A relaxation stops, often at its first step in the second functional, once it is predicted to gain under 4 meV more in the first or 8 meV in the second, and that gain is counted. One that runs out of steps may have up to 50 meV left. The size correction (after Kumagai and Oba) uses a static permittivity of 13 to 53 by axis.", "Only the nearest neighbours are listed, so longer bonds may be left out.", "The remaining notes are on the crystal's structure and ground state.", "The ground state's two gaps alone don't show whether spin–orbit coupling has inverted the bands.", "Without spin–orbit coupling, the gap in r²SCAN+rVV10 of a compound of Pb, Bi or Po can be far wider than the real one, as it is in PbTe and Bi₂Te₃.", "With spin–orbit coupling a gap in r²SCAN+rVV10 is usually too narrow, unless the bands are inverted, so it needn't be nearer the real one than the gap without."], "caution": "Some of these results are doubtful; see the notes after them.", "structure": {"cell": {"a": 4.046, "c": 28.743}, "sites": [["Bi", "3a", 0, 0, 0], ["In", "3a", 0, 0, 0.2021], ["Se", "3a", 0, 0, 0.3886], ["Se", "3a", 0, 0, 0.5968], ["Se", "3a", 0, 0, 0.8232]], "relaxed_in": "r²SCAN+rVV10", "starting_structure": "a calculated one from the Materials Project"}, "values": {"host_band_gap_eV": 1.22, "stable_charges": [1, -1], "further_charges_may_be_stable": true, "transition_levels": [{"charges": "+1/-1", "above_valence_band_eV": 0.82, "below_conduction_band_eV": 0.4}]}, "ground_state": {"method": "r²SCAN+rVV10", "program": "our DFT code", "energy_above_hull_meV_per_atom": 4, "magnetic_order": "none"}, "notes_on_the_results": {"notes": ["VASP then ran HSE06 on three of the defect's structures and on the perfect cell, with the atoms held. Those are the states that were stable in r²SCAN or might become so, and the hybrid hasn't tested any other charge. The valence-band top is the perfect cell's highest level, moved by HSE06's own step from its k-point to the true top, and the gap of 1.2 eV is HSE06's by our DFT code. These values leave out spin–orbit coupling, which narrows the ground state's gap by 0.51 eV. The step from the perfect cell's highest filled level to the valence-band top is 0.18 eV, by two HSE06 runs in our DFT code on r²SCAN+rVV10's structures: the perfect supercell at its one k-point, and the crystal's own cell on a k-mesh. Having only one k-point shifts that level, usually downwards through the exact exchange, and counting the step from it cancels that error.", "As the Fermi level rises through the gap, the defect's charge goes from +1 to −1. (+1/−1) lies 0.82 eV above the valence-band top and 0.40 eV below the conduction-band bottom. It takes more than one electron at once, but there the charge 0 lies 0.02 eV higher, so near that a negative U isn't shown.", "Counting from the valence-band top, the study from r²SCAN+rVV10's energies, in the same gap, has (+1/0) at 0.77 eV; (0/−1) at 0.81 eV.", "At a charge of +1, it has 6 Se at 2.65 to 2.89 Å, where In had 6 Se at 2.68 to 2.93 Å. At a charge of −1, it has 6 Se at 2.80 to 3.11 Å, where In had 6 Se at 2.68 to 2.93 Å.", "Not every starting structure settled in the search for a distortion that traps an electron at a charge of +1, so a lower state at a charge of 0 may have been missed."]}, "run_times": {"this_property": ["Our DFT code, r²SCAN single point, 2 runs (5 atoms): 8 s (100 k-points) and 16 s (392 k-points) on 4 vCPUs (AMD EPYC).", "Our DFT code, r²SCAN single point with band energies, 3 runs (5 atoms): from 7 s (144 k-points, bands at 4 k-points) to 13 s (100 k-points, bands at 33 k-points) on 4 vCPUs (AMD EPYC), summing to 32 s.", "Our DFT code, HSE06 single point with band energies (5 atoms, 121 k-points, bands at 7 k-points): 2.3 min on 16 vCPUs (AMD EPYC).", "Our DFT code, r²SCAN DFPT Γ-point phonons, permittivity and Born charges with their ground state (5 atoms, 200 k-points, further k-points of its own for the field's response): 36 s on 16 vCPUs (AMD EPYC).", "pydefect, finite-size charge corrections, 10 runs: 1 to 3 s each on 4 vCPUs (AMD EPYC), summing to 21 s.", "Our DFT code, HSE06 single point of the perfect supercell for the step to the valence-band top (50 atoms, 1 k-point): 28 s on 16 vCPUs (Intel Xeon).", "Our DFT code, HSE06 single point with band edges for the step to the valence-band top (5 atoms, 147 k-points): 22 s on 16 vCPUs (Intel Xeon).", "Its runs, timed or not, include those on the perfect crystal, and the semilocal search for the defect's structures."]}}